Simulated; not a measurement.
{"conductor": "WSi2 (C11b)", "boundary": "(321) twin boundary", "disorientation_deg": 26, "series": ["The resistance of grain boundaries in WSi2 (C11b): twins by 180° about the boundary's normal", "The resistance of the (321) twin boundary in C11b conductors"], "method": "Landauer transmission at zero bias between two semi-infinite perfect crystals, from plane-wave PAW DFT in our DFT code, in r²SCAN, PBEsol, LAK (the meta-GGA of Lebeda, Aschebrock and Kümmel) and PBEsol+SOC (with spin–orbit coupling), all on one structure. The junction's potential comes from a slab of 233 atoms, with about 25 Å or more of each crystal, k-points that span 57 Å or more, Fermi–Dirac occupations at 300 K and no search for lower electronic states. Each crystal's potential comes from a bulk run of its own. The plane waves fade out smoothly around 330 eV in r²SCAN, 330 eV in PBEsol, 570 eV in LAK and 330 eV in PBEsol+SOC. The conductance per area, G, is averaged over the electrons' energies at 300 K, with the atoms at rest, and is summed over 1,241 inequivalent k-points in r²SCAN, which the program refined. With G₁ and G₂ the perfect crystals' ballistic conductances, the specific resistance is 1/G − (1/G₁ + 1/G₂)/2, a formula that takes the arriving electrons' directions to be randomised. 1 fΩ m² is 10⁻¹⁵ Ω m². In r²SCAN, PBEsol, LAK and PBEsol+SOC we left out the program's second self-consistent run, at 300 K and on refined k-points.", "structure_found_by": "The clean boundary is flat, ordered and at 0 K. 1,235 trials on interatomic potentials, ranked by the learned potential PET-MAD, proposed its forms, at the crystal's own composition. r²SCAN relaxed the best in a periodic bicrystal, whose boundaries are about 13 Å apart, and this is the lowest that ended soundly, or the simplest that ties with it. It was then set between two perfect crystals at r²SCAN's lattice, which were held at the offset of that bicrystal's grains, and r²SCAN relaxed the 19 Å between them again, in a slab with about 7 Å or more of each.", "tests": "On 15 ordered grain boundaries in 11 conductors, 25 Å of each crystal in the slab changed the resistance by at most 0.5%. Relaxing a region about 10 Å thicker around each of those boundaries changed its resistance by at most 2%. As a second code, SIESTA with TBtrans repeated 200 of our smaller ordered boundaries in PBEsol, on the same structures and by the same formula. Of those, 95 had a guest, and 183 were drawn at random. It gave no result on 2 more. Our DFT code's whole resistance differed from SIESTA's by a median 1.3%, and by at most 20%.", "lab_check": "We found no usable measurement of the resistance of a boundary or fault in such a compound. On elemental metals' clean boundaries this method missed its lab check, as in earlier studies, since real polycrystals resisted up to several times as much.", "doubts": ["Some of these results are doubtful; see the notes after them."], "results": {"r²SCAN": {"specific_resistance_fOhm_m2": 27.6, "conductance_per_fOhm_m2": 0.02851, "perfect_crystal's_ballistic_conductance_per_fOhm_m2": 0.134, "percent_of_channels_reflected": 78.8, "program's_estimate_of_the_k_sum's_error_in_the_conductance_percent": 0.8}, "PBEsol": {"specific_resistance_fOhm_m2": 24.0, "conductance_per_fOhm_m2": 0.03216, "perfect_crystal's_ballistic_conductance_per_fOhm_m2": 0.141, "percent_of_channels_reflected": 77.2, "program's_estimate_of_the_k_sum's_error_in_the_conductance_percent": 0.8}, "LAK": {"specific_resistance_fOhm_m2": 29.5, "conductance_per_fOhm_m2": 0.02694, "perfect_crystal's_ballistic_conductance_per_fOhm_m2": 0.131, "percent_of_channels_reflected": 79.5, "program's_estimate_of_the_k_sum's_error_in_the_conductance_percent": 0.9}, "PBEsol+SOC": {"specific_resistance_fOhm_m2": 23.3, "conductance_per_fOhm_m2": 0.03259, "perfect_crystal's_ballistic_conductance_per_fOhm_m2": 0.136, "percent_of_channels_reflected": 76.0, "program's_estimate_of_the_k_sum's_error_in_the_conductance_percent": 0.8}}, "range_across_methods_as_percent_of_their_mean": 23.7, "resistivity_that_one_such_boundary_across_a_line_every_10_nm_would_add_uOhm_cm": {"r²SCAN": 276, "PBEsol": 240, "LAK": 295, "PBEsol+SOC": 233}, "copper_calculated_likewise": {"boundary": "Σ5 (210)[001] symmetric tilt boundary", "specific_resistance_fOhm_m2": {"r²SCAN": 0.142, "PBEsol": 0.14, "LAK": 0.146}, "this_boundary's_over_that": {"r²SCAN": 190, "PBEsol": 170, "LAK": 200}}, "the_boundary": {"about": "In r²SCAN, for the clean boundary in the periodic bicrystal. A bond joins unlike atoms within 3.27 Å. An atom is disturbed if its neighbours lie, as a root mean square, over a tenth of the shortest bond from their places in either grain.", "lattice_constants_A": [3.212, 3.212, 7.804], "energy_J_m2": 1.558, "excess_volume_A3_per_A2": 0.26, "repeat's_area_A2": 45.5, "the_boundary's_plane_is": "no mirror or glide plane", "disturbed_atoms_per_nm2": 39.6, "net_bonds_missing_per_nm2": 11.0, "shortest_distances_A": {"bicrystal": {"Si–Si": 2.36, "Si–W": 2.4, "W–W": 3.11}, "bulk": {"Si–Si": 2.58, "Si–W": 2.61, "W–W": 3.21}}}, "its_electrons": {"method": "r²SCAN", "percent_reflected_at_0.15_eV_below_the_Fermi_level_at_it_and_0.15_eV_above": [73, 79, 73], "least_and_most_Bader_charge_e": {"between_the_crystals": {"W": [0.03, 0.27], "Si": [-0.16, 0.03]}, "in_the_lower_crystal": {"W": 0.08, "Si": -0.04}}}, "structure": {"repeat_in_the_plane_A": [[4.5146, 0.0, 0.0], [-1.197, 10.0729, 0.0]], "lower_crystal": {"fills_the_heights_below_A": 3.221, "vectors_A": [[-4.5146, 0.0, 0.0], [1.197, -10.0729, 0.0], [2.2847, -3.8244, 0.885]], "atoms_A": [["W", 5.019, 8.944, 6.024], ["Si", 2.76, 7.664, 6.32], ["Si", 0.532, 6.401, 6.612]]}, "atoms_between_A": [["W", 0.557, 0.272, 3.361], ["Si", 1.618, 9.065, 3.667], ["Si", -0.615, 7.799, 3.96], ["W", 1.643, 6.521, 4.245], ["Si", -0.612, 5.241, 4.55], ["Si", 1.67, 3.976, 4.843], ["W", 3.93, 2.692, 5.131], ["Si", 1.674, 1.415, 5.434], ["Si", 3.953, 0.15, 5.737], ["W", 0.495, 8.948, 6.012], ["Si", 2.752, 7.666, 6.325], ["Si", 0.527, 6.403, 6.616], ["W", 2.782, 5.121, 6.885], ["Si", 0.529, 3.847, 7.215], ["Si", 2.815, 2.577, 7.489], ["W", 0.565, 1.285, 7.783], ["Si", 2.803, 0.0, 8.118], ["Si", -0.633, 8.801, 8.39], ["W", 1.633, 7.545, 8.658], ["Si", -0.615, 6.275, 8.968], ["Si", 1.658, 5.013, 9.277], ["W", 3.922, 3.732, 9.513], ["Si", 1.672, 2.496, 9.858], ["Si", 3.973, 1.183, 10.093], ["W", 0.464, 9.979, 10.426], ["Si", 2.734, 8.747, 10.876], ["Si", 0.49, 7.424, 11.086], ["W", 2.793, 6.147, 11.243], ["Si", 0.49, 4.895, 11.626], ["Si", 2.744, 1.248, 12.107], ["W", 0.497, 2.433, 12.15], ["Si", 2.772, 3.806, 12.152], ["Si", 1.617, 6.965, 13.242], ["W", -0.623, 8.33, 13.328], ["Si", 1.641, 9.506, 13.682], ["Si", 0.586, 0.718, 13.924], ["W", 2.785, 2.194, 14.314], ["Si", 0.498, 3.578, 14.449], ["Si", 2.771, 4.74, 14.838], ["W", 0.529, 5.99, 15.256], ["Si", 2.798, 7.235, 15.417], ["Si", 0.495, 8.521, 15.739], ["W", 2.751, 9.813, 16.018], ["Si", 1.678, 1.022, 16.288], ["Si", 3.935, 2.291, 16.583], ["W", 1.664, 3.547, 16.913], ["Si", 3.909, 4.82, 17.213], ["Si", 1.646, 6.1, 17.493], ["W", -0.616, 7.389, 17.814], ["Si", 1.645, 8.658, 18.086], ["Si", -0.643, 9.926, 18.376], ["W", 2.812, 1.128, 18.677], ["Si", 0.55, 2.409, 18.964], ["Si", 2.779, 3.674, 19.257], ["W", 0.524, 4.952, 19.568], ["Si", 2.781, 6.233, 19.859], ["Si", 0.503, 7.501, 20.145], ["W", 2.755, 8.781, 20.451], ["Si", 0.499, 10.059, 20.738], ["Si", 3.926, 1.25, 21.03], ["W", 1.668, 2.53, 21.332], ["Si", 3.923, 3.808, 21.625], ["Si", 1.644, 5.075, 21.919]], "upper_crystal": {"fills_the_heights_above_A": 22.065, "vectors_A": [[4.5146, 0.0, 0.0], [-1.197, 10.0729, 0.0], [-2.2847, 3.8244, 0.885]], "atoms_A": [["W", -1.701, 1.128, 18.674], ["Si", 0.557, 2.409, 18.97], ["Si", 2.785, 3.672, 19.262]]}}, "notes_on_the_results": {"doubts": ["In r²SCAN, PBEsol, LAK and PBEsol+SOC: a crystal has few channels. "]}, "run_times": ["r²SCAN relaxation between two leads, in our DFT code (111 atoms): 23 s on one H200.", "r²SCAN transmission in our DFT code (233 atoms): 397 s on one H100.", "PBEsol transmission in our DFT code (233 atoms): 393 s on one H100.", "LAK transmission in our DFT code (233 atoms): 398 s on one H100.", "PBEsol+SOC transmission in our DFT code (233 atoms): 1,850 s on one H100."]}